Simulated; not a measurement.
{"formula": "Ag3Al", "space_group": "Imm2", "property": "optical response and colour of a metal", "method": {"name": "r²SCAN", "program": "dft", "known_error": "In our tests on 21 metals, its reflectance near 633 nm missed the measured one by 4 percentage points in the median, but by 19 to 28 in copper, TiN and AuAl₂, and in an earlier test by 38 in VN."}, "notes": ["The spectrum is that of independent particles, without local fields or spin–orbit coupling. The free electrons' damping isn't calculated, but taken as 0.1 eV. The transitions between bands are smeared by 0.1 eV, and their lifetimes, which would smooth peaks and dips, are left out.", "A reflectance is a flat surface's at normal incidence, and the colour is that of its mirror reflection in daylight. They and ε are means over polarisations. The film is free-standing and has that mean ε, and the sunlight is AM1.5G. The sphere is far smaller than the wavelength, and a value for a range is a mean over photon energy. The dip is the lowest clear local minimum from 390 to 750 nm, and its place is only rough.", "r²SCAN puts the filled d bands of Ag too high, so any transitions from them begin too low, in a true metal by some tenths of an eV.", "The lowest plasmon is taken as the first energy at which ε₁ rises through zero with an ε₂ under 2, or under 5 if that zero is sharp."], "structure": {"cell": {"a": 2.983, "b": 9.286, "c": 4.818}, "sites": [["Ag", "2a", 0, 0, 0], ["Ag", "4d", 0, 0.2389, 0.3881], ["Al", "2b", 0, 0.5, 0.0102]], "relaxed_in": "r²SCAN", "starting_structure": "a calculated one from the Alexandria database"}, "values": {"unscreened_plasma_energy_of_free_electrons_eV": 7.53, "least_unscreened_plasma_energy_over_polarisations_eV": 7.29, "polarisation_of_plasmon_and_onset": "none, as they are those of the mean ε", "lowest_plasmon_eV": null, "interband_onset_eV": null, "reflectance_percent": {"450 nm": 65, "550 nm": 61, "633 nm": 75, "650 nm": 76}, "permittivity_at_633_nm": {"ε1": -14, "ε2": 14}, "dip_in_reflectance": {"wavelength_nm": 530, "reflectance_percent": 60}, "interband_ε2": {"0.5 eV": 59, "0.75 eV": 27, "1 eV": 16, "1.25 eV": 14, "1.5 eV": 16, "2 eV": 12, "3 eV": 7.9, "5 eV": 3.8}, "plasmonic_quality_−ε1/ε2_at_633_nm": 1.1, "colour_CIELAB": {"L*": 84, "a*": 8, "b*": 1, "C*": 8}, "sunlight_absorbed_by_an_opaque_piece_percent": 25, "daylight_through_a_10_nm_film_percent": 30, "width_of_hyperbolic_range_eV": 0.0, "absorption_of_a_small_sphere_in_water_um2_per_um3": {"400 to 700 nm": 20, "700 to 1350 nm": 3.3}, "mean_interband_ε2_from_800_to_2500_nm": 23}, "ground_state": {"method": "r²SCAN", "program": "dft", "energy_above_hull_meV_per_atom": 25, "magnetic_order": "none"}, "notes_on_the_results": {"notes": ["The free electrons' plasma energy is 7.53 eV (7.9 along a, 7.3 along b and 7.4 along c). The mean ε₁ first rises through zero at 7.63 eV, but with an ε₂ of 2.4 that is too damped to count as a plasmon. With such a loss a zero counts only if its width is under a fifth of its energy, and this one's width is more than that energy. The mean ε has no plasmon up to 22 eV.", "The mean ε₂ of the transitions between bands is already over 1 at 0.3 eV, the lowest energy that is looked at, so no onset is given.", "At 633 nm, by axis, ε is −12 + 4.6i along a, −14 + 16i along b and −17 + 20i along c. Depending on the polarisation, it reflects 83% along a, 70% along b and 73% along c, a contrast of 12 points by the unrounded values.", "Between 0.5 and 5 eV, a small sphere of it in water absorbs with its most prominent peak at 2.21 eV, where its cross-section for each volume is 22 μm² per μm³ and ε is −4.9 + 6.0i for the polarisation that absorbs most. By 5 eV that cross-section has risen further, to 127. The sphere's plasmon needs ε₁ near −3.5 and a small ε₂.", "From 6.71 eV to 8 eV, the highest that is looked at, ε₁ is negative for one polarisation and positive for another. But to count as hyperbolic it has to be larger in size than ε₂ in both, and no such range is 0.05 eV wide. Within that stretch it comes nearest at 7.32 eV, where ε is 0.30 + 2.6i along a, −0.44 + 2.4i along b and −0.23 + 2.4i along c.", "The remaining notes are on the crystal's structure and ground state.", "The crystal lies 25 meV per atom above another structure of this formula, one from the Materials Project in space group R3."]}, "run_times": {"this_property": ["r²SCAN single point with independent-particle optics (4 atoms, 960 k-points, 480-point k-mesh for the optics, 52 bands, k·p interpolation between the k-points): 59 s on 4 vCPUs (Intel Xeon)."]}}